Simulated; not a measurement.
{"formula": "C24H28Co2", "space_group": "P-1", "property": "refractive index and optical absorption", "method": {"name": "r²SCAN+rVV10 by independent particles, moved to HSE06's gap, without excitons, local fields, phonons or spin–orbit coupling", "program": "dft", "known_error": "We have no test on magnets, and in our tests on 54 other crystals with direct gaps over 1.2 eV, it missed the refractive index measured below the gap by 3% on average."}, "notes": ["HSE06 can open a false gap in a magnetic chalcogenide, pnictide or intermetallic compound of V, Cr, Fe, Co or Ni that is really a metal, or make a real gap far too wide: in one of our tests three times the measured one.", "The onsets share the error of HSE06's gap. In our tests on 44 magnetic insulators of 3d metals, HSE06 missed the measured gap, mostly an edge of absorption, by 0.7 eV on average, and was usually too wide.", "Coordinates of k are in the reciprocal axes of the conventional cell.", "The remaining notes are on the crystal's structure and ground state.", "Without a U, the gap in r²SCAN+rVV10 of a compound with moments on an open d shell can be several times too narrow.", "r²SCAN+rVV10 can choose the wrong magnetic order, or give one to a crystal that really has none."], "caution": "Some of these results are doubtful; see the notes after them.", "structure": {"cell": {"a": 7.834, "b": 8.002, "c": 9.041, "alpha": 68.48, "beta": 83.83, "gamma": 62.23}, "sites": [["Co", "2i", 0.1112, 0.106, 0.2807], ["C", "2i", 0.0049, 0.903, 0.3481], ["C", "2i", 0.0507, 0.8995, 0.4999], ["C", "2i", 0.0691, 0.7217, 0.304], ["C", "2i", 0.1399, 0.8937, 0.7392], ["C", "2i", 0.1621, 0.7677, 0.6509], ["C", "2i", 0.1944, 0.3248, 0.1461], ["C", "2i", 0.2472, 0.1849, 0.0678], ["C", "2i", 0.2521, 0.8273, 0.891], ["C", "2i", 0.3041, 0.5495, 0.6941], ["C", "2i", 0.2916, 0.2166, 0.3035], ["C", "2i", 0.3672, 0.989, 0.1791], ["C", "2i", 0.4005, 0.0091, 0.3232], ["H", "2i", 0.0151, 0.36, 0.6399], ["H", "2i", 0.0523, 0.7628, 0.1755], ["H", "2i", 0.1, 0.4856, 0.0957], ["H", "2i", 0.1694, 0.9206, 0.9614], ["H", "2i", 0.2009, 0.2186, 0.9476], ["H", "2i", 0.2212, 0.6159, 0.3428], ["H", "2i", 0.2494, 0.4681, 0.655], ["H", "2i", 0.2899, 0.67, 0.9646], ["H", "2i", 0.2786, 0.2825, 0.3916], ["H", "2i", 0.3389, 0.4745, 0.8228], ["H", "2i", 0.3869, 0.839, 0.8675], ["H", "2i", 0.4397, 0.5322, 0.6378], ["H", "2i", 0.4269, 0.8494, 0.1568], ["H", "2i", 0.485, 0.8874, 0.4298]], "relaxed_in": "r²SCAN+rVV10", "starting_structure": "a measured one from the Crystallography Open Database"}, "values": {"refractive_index_at_long_wavelengths": 1.88, "electronic_permittivity": 3.52, "refractive_index_at_589_nm": 1.99, "refractive_index_at_589_nm_by_polarisation": {"at 28° from b": 1.77, "at 41° from a": 1.8, "at 49° from a": 2.34}, "birefringence_at_long_wavelengths": 0.367, "birefringence_at_589_nm": 0.569, "abbe_number": null, "onset_of_direct_absorption_at_1_per_μm_eV": 2.65, "onset_above_band_gap_eV": 0.05, "onset_of_direct_absorption_at_10_per_μm_eV": 3.17, "direct_absorption_at_589_nm_per_μm": 0, "efficiency_of_an_ideal_solar_cell_0.5_μm_thick_by_direct_absorption_percent": 4.2}, "ground_state": {"method": "r²SCAN+rVV10", "program": "dft", "energy_above_hull_meV_per_atom": 156, "magnetic_order": "antiferromagnetic"}, "notes_on_the_results": {"notes": ["Every transition is moved up by 1.39 eV, which makes the least direct gap 2.65 eV, as in HSE06. The band gap in HSE06 is 2.60 eV, and without phonons nothing is absorbed between the two.", "The transition across r²SCAN+rVV10's least direct gap, at a point near k = (0.28, 0.11, 0.12), is weak: its Kane energy 2|p|²/m is 0.01 eV, as a mean over polarisations. The first transition at that point whose mean Kane energy is 1 eV or more lies 2.00 eV higher.", "Some polarisation reaches 1 per μm at 2.65 eV, but from 2.78 to 3.12 eV none does, and only at 3.21 eV do they all. The first polarisation lies at 45° from c and the last at 41° from c, 86° apart. In between, the strongest absorption falls back to 0.00 per μm, at 2.93 eV.", "Up to 10 eV, the mean ε₂, smoothed by 0.1 eV, has 6 peaks, of which the lowest in energy and the most prominent are 5.9 at 3.3 eV, 3.6 at 4.7 eV, 3.0 at 6.6 eV and 3.2 at 8.7 eV.", "The mean index rises by 0.1522 from 656 to 486 nm, for an Abbe number of 6.5, which doesn't count, since the crystal absorbs at or near those wavelengths.", "Sunlight (AM1.5G) offers 5.0 mA/cm² above the band gap of 2.60 eV, of which a film 500 nm thick on a mirror, with no reflection at its front, absorbs 2.0 by direct transitions. With only the radiative loss of a perfect absorber with that gap, a film's efficiency would be 4.2%. That is as uncertain as the absorption near the edge.", "The shift exceeds the gap that it corrects, so the strength of the absorption near the edge is uncertain. Where that absorption is strong, the index is uncertain too, even at long wavelengths. In a magnet one shift for all transitions is crude, and those within an ion's own shell, which colour many such crystals, are missing.", "A weaker band lies below the main absorption, and the onset at 1 per μm may be either's.", "The remaining notes are on the crystal's structure and ground state.", "Its volume ends 5% smaller than in the measured structure from which it began. The calculation leaves out thermal and zero-point expansion."]}, "run_times": {"this_property": ["HSE06 single point with band energies (54 atoms, 18 k-points, bands at 8 k-points, spin-polarised): 1.8 min on 16 vCPUs (AMD EPYC).", "r²SCAN+rVV10 single point with independent-particle optics (54 atoms, 100 k-points, 209 bands, k·p interpolation between the k-points, spin-polarised): 3.7 min on 16 vCPUs (AMD EPYC).", "r²SCAN+rVV10 single point with independent-particle optics (54 atoms, 100 k-points, 1 k-point for the optics, 74 empty bands, spin-polarised): 4.5 min on 16 vCPUs (AMD EPYC).", "Together these used 2.6 vCPU-hours."]}}